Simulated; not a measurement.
{"step": "Co(iPr-amd)2* → Co(CH3CH(CH2)NC(CH3)NCH(CH3)CH3)(iPr-amd)* + H*", "covered_by": "Si*, 22 in the cell, or 14.1 a nm²", "abbreviations": {"iPr-amd": "N,N'-diisopropylacetamidinate, C8H17N2"}, "face": "CoSi(100)", "about": "Part of a network of reactions for the thermal atomic layer deposition of CoSi on itself. The slab was cut from the crystal at rev-vdW-DF2's lattice (a = 4.419 Å), and is 7.5 Å thick, with its lowest 50% of atoms held and Co and Si outermost. In rev-vdW-DF2 it had the lowest surface energy, by only 1 to 3%, of 29 endings of 6 low-index faces that aren't polar, each in its smallest cell, at chemical potentials midway between those of the film's equilibria with its two neighbouring solids. In rev-vdW-DF2's tests of this slab with Cl, CO and an adatom, a finer k-mesh than the energies' moved an energy of adsorption by up to 0.008 eV (0.5%), a wider cell (where the site was the same) by 0.005 eV (0.3%), and more held layers by 0.01 eV (0.7%), where the percentages are of those energies' mean size. The clean slab has no moment in rev-vdW-DF2, but r²SCAN+rVV10 has a magnetic state that is 20 meV an atom lower, which isn't used.", "method": "Plane-wave PAW DFT in our DFT code. rev-vdW-DF2 made the structures and vibrations, from starts that learned potentials proposed, and r²SCAN+rVV10, optB88-vdW and RPBE are single points on those structures. optB88-vdW is close kin to rev-vdW-DF2, so their agreement shows little. RPBE has no dispersion, so it binds large fragments too weakly, to the slab and to each other. A star marks what is adsorbed. Energies are electronic, with no zero-point energy unless they say so. PET-MAD ran with D3 dispersion. The slab is Co64Si64, with its lowest 64 atoms held, in a cell of 1.56 nm² by 30 Å, with a dipole correction. Its k-mesh is 2×2 shifted for structures and 2×2 shifted for energies, which are extrapolated from a Gaussian smearing of 0.2 eV. Each energy had a search for lower electronic states. rev-vdW-DF2's also tested for a magnet, and the other methods have spin only where it found one. In a bond or a structure the slab's atoms are marked (s) and the layer's (l), and z is from the slab's highest atom under the layer alone. Atoms count as bonded within 1.22 times the sum of their covalent radii plus 0.1 Å, and hollows of different stacking aren't told apart. Wavenumbers are with the slab held still, so by the reduced mass the stretch of a bond to one of its atoms is too low, by up to about half where that atom is much the lighter. The layer is held still too, so the stretch of a heavy atom's bond to one of its light atoms can be several times too low. The layer serves as the surface. Its atoms stay near their places in the lowest arrangement found in which all touch the slab, and none of the slab's moves by over about 1.8 Å. Each energy is taken against that layer alone. Whatever the equation names is added to the whole layer. Whether such a layer would form, or last at a process's temperature, isn't tested here. Each reactant and product is at its lowest found, in a cell of its own with the whole layer. But Co(iPr-amd)2* was sought by landing the free molecule, so a lower form may lie behind a barrier. A path may pass through such a form, and the values still count from the given one.", "the_layer_alone_in_rev-vdW-DF2": {"copies_by_their_bonds": {"Si to 1 Co and 1 Si": 10, "Si to 2 Co and 2 Si": 4, "Si to 2 Co and 3 Si": 2, "Si to 1 Co": 2, "Si to 2 Co and 1 Si": 2, "Si to 1 Si": 2}, "contacts_of_bonding_length_between_copies": {"Si–Si": 30}}, "search": "The learned potential PET-MAD began 18 scans and 40 guesses with the bonds half made, and refined the lowest. DFT tried 1 of its lowest paths, and a lower one may exist. Moves between sites are taken to be faster than the step.", "known_errors": ["Against 15 barriers of small molecules on Ru, Rh, Ir and NiAl, derived from measurements (three are those of functionals that match molecular beams, one of them RPBE), the mean absolute error was 0.41 eV (46% of the mean size) in rev-vdW-DF2, 0.50 (55%) in r²SCAN+rVV10, 0.35 (39%) in optB88-vdW and 0.16 (18%) in RPBE. On average rev-vdW-DF2 put the 7 from the gas 0.56 eV (77%) too low, the 5 splittings on the surface 0.29 eV (31%) too low and the 3 recombinations 0.28 eV (22%) too high. In rev-vdW-DF2, 29 differences between them of over 0.2 eV (0.87 on average) were 58% off, and 86% had the right sign. So rev-vdW-DF2 missed our pass mark (0.2 eV and 25%, with differences under 50% off and 85% right in sign). RPBE met it. Trends between faces are barely tested. No measured case had a halogen, a precursor or a large ligand, or was on Mo or a silicide.", "In all 26 whole reactions that were checked against tabulated enthalpies (of metal halides, carbonyls and RuO₄), all four methods put the way from the gaseous precursor to the film too far uphill, by a mean 1.6 to 1.9 eV a molecule (47% to 57% of the mean size). Their spread doesn't show this error, and how it's shared among the steps is unknown.", "That check is of clean faces. Among spectators only two values were checked, water's binding among O on Ru and CO's barrier to burning among O on Rh (with 0.44 of a layer, against the measured 0.5), and the mean absolute error was 0.18 eV (20% of the mean size) in rev-vdW-DF2, 0.33 (37%) in r²SCAN+rVV10, 0.18 (21%) in optB88-vdW and 0.27 (30%) in RPBE. These are too few for a pass.", "A lower arrangement may exist. A fragment that is no step's reactant has seldom had such a start.", "Of 161 random states and tops on covered faces, a search twice as long from another seed found one lower by over 0.1 eV for 29 (18%), by 1.12 eV at most, and only a higher one for 25. It found one for 1 of the 2 that had none.", "In 14 random cases with no spin in the narrower cells, VASP's r²SCAN+rVV10 gave the saddles' heights over their two ends within 0.008 eV of this program's on average (1.0% of their mean size), and 0.04 eV at worst."], "outcome": "The top is a saddle that was converged on DFT's forces, with a negative curvature along its mode. DFT relaxations from its two sides gave the structures before and after it. Those could stop at 0.05 eV/Å, so either may be a shelf and no true minimum. It's the highest point of a path of several stages, not all of which DFT followed.", "top_above_the_reactants_eV": {"covered": {"rev-vdW-DF2": 2.23, "r²SCAN+rVV10": 2.24, "optB88-vdW": 2.28, "RPBE": 1.9, "range": "0.38 eV, 18% of their mean size (0.05 eV without RPBE)"}, "clean": {"rev-vdW-DF2": 0.52, "r²SCAN+rVV10": 0.49, "optB88-vdW": 0.62, "RPBE": 0.63}}, "top_above_the_free_molecule_eV": {"covered": {"rev-vdW-DF2": -0.16, "r²SCAN+rVV10": 0.61, "optB88-vdW": -0.41, "RPBE": 2.88, "range": "3.29 eV, 324% of their mean size (1.02 eV without RPBE)", "signs": "differ"}, "clean": {"rev-vdW-DF2": -3.83, "r²SCAN+rVV10": -3.5, "optB88-vdW": -3.81, "RPBE": 0.37}}, "rise_of_the_top_from_the_clean_face_eV": {"rev-vdW-DF2": 3.67, "r²SCAN+rVV10": 4.1, "optB88-vdW": 3.4, "RPBE": 2.51, "range": "1.59 eV, 46% of their mean size (0.70 eV without RPBE)", "signs": "agree"}, "rates": {"about": "By transition-state theory, at kT/h over the highest in free energy of the top and the two sides, with no tunnelling, diffusion or count of equivalent paths. Where two fragments meet, a constant is per site, and is to be multiplied by both coverages. The adsorbate's atoms vibrate harmonically on a rigid slab, with imaginary modes and those under 50 cm⁻¹ raised to that, which understates the entropy of what is loosely bound. They leave out the layer's own vibrations and the entropy of its arrangements. The products apart have no energy here, so no rise to them is counted.", "°C": [200, 300, 400], "forward": {"rev-vdW-DF2_zero_point_change_to_the_top_eV": -0.17, "rev-vdW-DF2_prefactor_over_the_top_at_300_°C_per_s": "6.9e+13", "log10_rate_constant_per_s": {"rev-vdW-DF2": [-8.2, -4.3, -1.5], "r²SCAN+rVV10": [-8.4, -4.4, -1.7], "optB88-vdW": [-8.8, -4.8, -1.9], "RPBE": [-4.7, -1.4, 0.9], "range": [4.1, 3.4, 2.8], "range_without_RPBE": [0.6, 0.5, 0.4]}}, "from_the_gas": {"about": "Of an ideal gas that is trapped at every collision, and then either leaves or takes this step, on 15 sites a nm².", "collisions_per_site_and_s_at_10_Pa": [4400.0, 4000.0, 3700.0], "log10_chance_per_collision": {"rev-vdW-DF2": [-4.7, -5.1, -5.4], "r²SCAN+rVV10": [-12.8, -11.9, -11.1], "optB88-vdW": [-2.0, -2.9, -3.5], "RPBE": [-37.1, -31.8, -28.1], "range": [35.1, 28.9, 24.6], "range_without_RPBE": [10.8, 9.0, 7.6]}}}, "in_rev-vdW-DF2": {"apart": {"Co(iPr-amd)2*": "Co to 3 Si; N to 1 Si (×2)", "H*": "H to 1 Si"}, "along_the_path": {"before": {"eV_against_the_top_on_the_structures_mesh": -2.01, "parting_C10–H12_Å": 1.1, "bonded": "Co to 1 Si"}, "top": {"eV_against_the_top_on_the_structures_mesh": 0.0, "parting_C10–H12_Å": 1.43, "bonded": "Co to 1 Si; C to 1 Si"}, "after": {"eV_against_the_top_on_the_structures_mesh": -2.11, "parting_C10–H12_Å": 3.5, "bonded": "Co to 1 Si; C to 1 Si; H to 1 Si"}}, "at_the_top": {"bonds_to_the_slab_Å": {"Co1–Si(l)": [2.23], "C10–Si(l)": [2.22]}, "own_bonds_Å": {"C2–C6": 1.5, "Co1–N7": 1.98, "C6–N7": 1.34, "N7–C8": 1.46, "C8–C10": 1.53, "C8–C14": 1.54, "Co1–N18": 1.98, "C6–N18": 1.33, "N18–C19": 1.46, "C19–C21": 1.52, "C19–C25": 1.53, "C29–C33": 1.5, "Co1–N34": 1.94, "C33–N34": 1.33, "N34–C35": 1.46, "C35–C37": 1.54, "C35–C41": 1.53, "Co1–N45": 1.94, "C33–N45": 1.34, "N45–C46": 1.46, "C46–C48": 1.54, "C46–C52": 1.54}, "bader_charge_e": -0.45, "bader_charges_e": {"Co1": 0.69, "C2": -0.0, "C6": 1.0, "N7": -1.13, "C8": 0.38, "C10": -0.38, "C14": 0.02, "N18": -1.13, "C19": 0.38, "C21": 0.02, "C25": 0.02, "C29": 0.01, "C33": 0.99, "N34": -1.13, "C35": 0.37, "C37": 0.01, "C41": 0.02, "N45": -1.09, "C46": 0.38, "C48": 0.02, "C52": 0.01}, "work_function_eV": {"the_layer_alone": 4.49, "with_it": 3.52}, "wavenumbers_cm-1": "1423i 36 37 39 49 56 65 71 74 84 92 104 110 116 122 126 132 140 143 149 154 160 168 206 214 219 225 239 242 246 257 267 272 284 288 311 316 345 359 372 388 400 409 411 423 448 455 465 496 524 542 566 593 616 643 686 785 789 808 819 848 853 883 893 896 900 908 918 919 921 926 931 982 987 995 1001 1024 1053 1055 1071 1095 1097 1108 1112 1119 1123 1128 1143 1159 1179 1183 1251 1291 1299 1300 1305 1310 1317 1323 1325 1337 1339 1340 1344 1345 1349 1358 1360 1363 1401 1403 1417 1418 1423 1425 1428 1432 1432 1434 1435 1436 1439 1441 1443 1446 1451 1454 1457 1458 1468 1483 1507 2841 2859 2871 2877 2933 2933 2934 2934 2935 2936 2938 2938 2939 2940 2949 2986 2996 2999 2999 3001 3001 3006 3007 3009 3009 3013 3015 3018 3037 3038 3046 3053 3074", "structure_Å": "Co1 0.00 0.00 4.95; C2 -1.64 -3.53 5.31; H3 -2.30 -3.51 6.20; H4 -2.27 -3.79 4.45; H5 -0.91 -4.34 5.44; C6 -0.99 -2.20 5.10; N7 -1.65 -1.08 4.77; C8 -3.10 -1.05 4.64; H9 -3.44 -2.07 4.35; C10 -3.51 -0.10 3.51; H11 -4.41 0.50 3.76; H12 -4.42 -0.66 2.56; H13 -2.74 0.68 3.38; C14 -3.83 -0.71 5.95; H15 -3.64 0.33 6.25; H16 -4.92 -0.83 5.82; H17 -3.51 -1.37 6.76; N18 0.32 -1.94 5.17; C19 1.28 -2.95 5.59; H20 1.00 -3.91 5.10; C21 2.69 -2.62 5.13; H22 3.35 -3.49 5.26; H23 2.69 -2.35 4.06; H24 3.11 -1.78 5.70; C25 1.24 -3.16 7.11; H26 0.24 -3.48 7.45; H27 1.48 -2.22 7.63; H28 1.97 -3.93 7.42; C29 1.17 3.44 6.31; H30 2.06 3.30 6.93; H31 0.38 3.85 6.93; H32 1.41 4.19 5.53; C33 0.74 2.15 5.66; N34 1.53 1.11 5.39; C35 2.97 0.98 5.58; H36 3.25 0.13 4.93; C37 3.79 2.18 5.08; H38 3.38 2.60 4.15; H39 4.82 1.86 4.87; H40 3.85 2.99 5.82; C41 3.32 0.61 7.02; H42 4.39 0.37 7.11; H43 3.11 1.45 7.71; H44 2.74 -0.26 7.36; N45 -0.49 1.86 5.22; C46 -1.73 2.45 5.71; H47 -2.53 1.93 5.14; C48 -1.97 2.16 7.20; H49 -1.84 1.09 7.42; H50 -2.98 2.47 7.50; H51 -1.25 2.72 7.83; C52 -1.89 3.94 5.39; H53 -1.56 4.15 4.36; H54 -2.95 4.23 5.46; H55 -1.32 4.59 6.07; Si(l) 0.63 0.27 2.83; Si(l) -2.58 -1.03 1.72"}}, "notes": ["Each method takes the free molecule at its own lowest spin, with 1 unpaired electron in rev-vdW-DF2, but 3 in r²SCAN+rVV10 and 3 in RPBE. On the surface they all began from rev-vdW-DF2's spin, so one that favours another may bind it too weakly, by up to several tenths of an eV.", "Co(iPr-amd)2* is bound differently on the clean face (Co to 3 Co and 2 Si; N to 1 Si (×2); N to 1 Co (×2)), so the two faces' values are of unlike states.", "The two faces' tops are bound in unlike ways, so their difference includes a change of path.", "In RPBE the reactant lies above the free molecule at this structure, so barriers and rates from that state mean little there."], "doubts": ["Some of these results are doubtful; see the notes after them."], "notes_on_the_results": {"doubts": ["Co(iPr-amd)2* moves an atom of the slab or the layer by 0.91 Å, so it doesn't simply lie on the face as that was cut.", "Co(iPr-amd)2* has a moment, but r²SCAN+rVV10 would make the whole slab a magnet. So that method ran without spin, and its energy includes rev-vdW-DF2's change with spin, of -0.09 eV.", "Co(iPr-amd)2* on the clean face has a moment, but r²SCAN+rVV10 would make the whole slab a magnet. So that method ran without spin, and its energy includes rev-vdW-DF2's change with spin, of -0.08 eV.", "The top moves an atom of the slab or the layer by 1.22 Å, so it doesn't simply lie on the face as that was cut.", "The clean face's top has a moment, but r²SCAN+rVV10 would make the whole slab a magnet. So that method ran without spin, and its energy includes rev-vdW-DF2's change with spin, of -0.06 eV."]}, "run_times": ["a search for a fragment's layers with the learned potential PET-MAD (160 atoms): 7,965 s on 16 vCPUs (AMD EPYC).", "anneals by molecular dynamics, and relaxations with a learned potential, and not DFT (150 atoms): 121 s on one shared H100.", "relaxations with a learned potential, and not DFT (150 atoms): 2 s on one shared H100.", "rev-vdW-DF2 relaxation of a slab in our DFT code, 5 runs (150 atoms): 144 to 975 s each on 16 vCPUs (AMD EPYC, Intel Xeon).", "rev-vdW-DF2 single point on a slab in our DFT code, with a search for lower electronic states, 4 runs (150 to 205 atoms): 52 to 2,476 s each on 16 vCPUs (AMD EPYC, Intel Xeon).", "a search for a fragment's poses with the learned potential PET-MAD (205 atoms): 3,063 s on 16 vCPUs (Intel Xeon).", "a search for a step's saddles with the learned potential PET-MAD (205 atoms): 7,566 s on 16 vCPUs (Intel Xeon).", "rev-vdW-DF2 search for a saddle and its ends in our DFT code, with the learned potential PET-MAD choosing the steps (205 atoms): 3,262 s on 16 vCPUs (AMD EPYC).", "r²SCAN+rVV10 single point on a slab in our DFT code, with a search for lower electronic states, 2 runs (150 to 205 atoms): 360 to 496 s each on 16 vCPUs (AMD EPYC, Intel Xeon).", "optB88-vdW single point on a slab in our DFT code, with a search for lower electronic states, 2 runs (150 to 205 atoms): 60 to 138 s each on 16 vCPUs (AMD EPYC).", "RPBE single point on a slab in our DFT code, with a search for lower electronic states, 2 runs (150 to 205 atoms): 80 to 82 s each on 16 vCPUs (Intel Xeon).", "rev-vdW-DF2 force constants of an adsorbate by finite differences in our DFT code, 10 runs (205 atoms): 1,102 to 5,113 s each on 16 vCPUs (AMD EPYC, Intel Xeon)."]}